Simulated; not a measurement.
{"formula": "Sr2AuAl", "space_group": "P2_1/m", "property": "optical response and colour of a metal", "method": {"name": "r²SCAN", "program": "dft", "known_error": "In our tests on 21 metals, its reflectance near 633 nm missed the measured one by 4 percentage points in the median, but by 19 to 28 in copper, TiN and AuAl₂, and in an earlier test by 38 in VN."}, "notes": ["The spectrum is that of independent particles, without local fields or spin–orbit coupling. The free electrons' damping isn't calculated, but taken as 0.1 eV. The transitions between bands are smeared by 0.1 eV, and their lifetimes, which would smooth peaks and dips, are left out.", "A reflectance is a flat surface's at normal incidence, and the colour is that of its mirror reflection in daylight. They and ε are means over polarisations. The film is free-standing and has that mean ε, and the sunlight is AM1.5G. The sphere is far smaller than the wavelength, and a value for a range is a mean over photon energy.", "r²SCAN puts the filled d bands of Au too high, so any transitions from them begin too low, in a true metal by some tenths of an eV.", "The lowest plasmon is taken as the first energy at which ε₁ rises through zero with an ε₂ under 2, or under 5 if that zero is sharp. The strongest peak of energy loss can lie far higher. Over 8 eV ε₁ often grazes zero, so the plasmon can be many eV wide, and another zero could have counted. Its energy hasn't been tested against measurement."], "structure": {"cell": {"a": 6.151, "b": 4.514, "c": 9.345, "beta": 102.56}, "sites": [["Sr", "2e", 0.2124, 0.25, 0.4268], ["Sr", "2e", 0.7225, 0.25, 0.9268], ["Au", "2e", 0.1673, 0.25, 0.7772], ["Al", "2e", 0.6716, 0.25, 0.2736]], "relaxed_in": "r²SCAN", "starting_structure": "a calculated one from the Alexandria database"}, "values": {"unscreened_plasma_energy_of_free_electrons_eV": 3.38, "least_unscreened_plasma_energy_over_polarisations_eV": 1.79, "polarisation_of_plasmon_and_onset": "in the direction in which the crystal conducts best", "lowest_plasmon_eV": 8.95, "interband_onset_eV": null, "reflectance_percent": {"450 nm": 49, "550 nm": 51, "633 nm": 57, "650 nm": 59}, "permittivity_at_633_nm": {"ε1": -6.1, "ε2": 8.5}, "interband_ε2": {"0.5 eV": 59, "0.75 eV": 34, "1 eV": 18, "1.25 eV": 15, "1.5 eV": 15, "2 eV": 7.9, "3 eV": 5.1, "5 eV": 4.7}, "plasmonic_quality_−ε1/ε2_at_633_nm": 0.72, "colour_CIELAB": {"L*": 78, "a*": 2, "b*": 3, "C*": 4}, "sunlight_absorbed_by_an_opaque_piece_percent": 40, "daylight_through_a_10_nm_film_percent": 50, "width_of_hyperbolic_range_eV": 0.0, "absorption_of_a_small_sphere_in_water_um2_per_um3": {"400 to 700 nm": 38, "700 to 1350 nm": 7.2}, "mean_interband_ε2_from_800_to_2500_nm": 25}, "ground_state": {"method": "r²SCAN", "program": "dft", "energy_above_hull_meV_per_atom": 40, "magnetic_order": "none"}, "notes_on_the_results": {"notes": ["The free electrons' plasma energy is 3.38 eV (5.2 along b, 2.1 at 48° from a and 1.8 at 35° from c). The plasmon is given for light polarised in the direction in which the crystal conducts best. That polarisation's ε₁ first rises through zero at 3.84 eV, but with an ε₂ of 2.5 that is too damped to count as a plasmon. With such a loss a zero counts only if its width is under a fifth of its energy, and this one's width is 1.65 eV. The lowest zero that is sharp, or has little loss, is the plasmon at 8.95 eV.", "Up to 8 eV, the mean ε₂ of the transitions between bands has a local peak of 4.8 at 5.1 eV. For light polarised in the direction in which the crystal conducts best, the ε₂ of the transitions between bands is already over 1 at 0.3 eV, the lowest energy that is looked at, so no onset is given. A clear window, in which it stays under 1 just above the plasmon, is looked for only where the plasmon lies under 5 eV.", "At 633 nm, by axis, ε is −12 + 5.5i along b, −6.1 + 15i at 29° from a and −0.53 + 4.5i at 42° from c. Depending on the polarisation, the reflectance runs from 32 to 80%, a contrast of 47 points by the unrounded values.", "Between 0.5 and 5 eV, a small sphere of it in water absorbs with its most prominent peak at 3.03 eV, where its cross-section for each volume is 73 μm² per μm³ and ε is −3.0 + 2.3i for the polarisation that absorbs most. The sphere's plasmon needs ε₁ near −3.5 and a small ε₂.", "From 3.01 eV to 5.00 eV, ε₁ is negative for one polarisation and positive for another, and that is the widest of several such stretches. But to count as hyperbolic it has to be larger in size than ε₂ in both, and no such range is 0.05 eV wide. Within that stretch it comes nearest at 3.92 eV, where ε is −2.6 + 3.4i at 27° from a and 2.6 + 4.0i at 39° from c."]}, "run_times": {"this_property": ["r²SCAN single point with independent-particle optics (8 atoms, 240 k-points, 120-point k-mesh for the optics, 133 bands, k·p interpolation between the k-points): 2.0 min on 4 vCPUs (AMD EPYC)."]}}